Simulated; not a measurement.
{"formula": "Cu3SbSe3", "space_group": "Pnma", "property": "relaxed structure and ground state", "method": {"name": "RPBE", "program": "dft", "in_general": "The crystal is relaxed with density functional theory in a plane-wave PAW code, using RPBE, a GGA functional, with spin. DFT starts from a learned potential's guess (PET-MAD or PET-OMat) where that lies near the starting structure, and from the starting structure too where the guess goes far. A few collinear magnetic orders are tried wherever a moment survives, and the relaxation keeps the starting symmetry unless such an order lowers it. All this is at 0 K, for perfectly ordered crystals, without zero-point energy, spin–orbit coupling, a Hubbard U or long-range dispersion forces."}, "structure": {"cell": {"a": 8.181, "b": 10.722, "c": 7.132}, "sites": [["Cu", "4c", 0.2014, 0.25, 0.0571], ["Cu", "8d", 0.1073, 0.0476, 0.242], ["Sb", "4c", 0.2377, 0.25, 0.6087], ["Se", "4c", 0.0044, 0.25, 0.3508], ["Se", "8d", 0.1516, 0.0644, 0.8413]], "relaxed_in": "RPBE", "starting_structure": "a measured one from the Crystallography Open Database", "before_relaxation": {"space_group": "Pnma", "cell": {"a": 7.986, "b": 10.614, "c": 6.837}, "sites": [["Cu", "4c", 0.1912, 0.25, 0.0691], ["Cu", "8d", 0.0913, 0.0427, 0.2554], ["Sb", "4c", 0.2511, 0.25, 0.6115], ["Se", "4c", 0.006, 0.25, 0.3643], ["Se", "8d", 0.1611, 0.0658, 0.8447]]}}, "values": {"volume_Å3_per_atom": 22.34, "density_g_per_cm3": 5.83, "formation_energy_eV_per_atom": -0.097, "band_gap_eV": 0.6, "least_direct_gap_eV": 0.74, "magnetic_order": "none"}, "measured": ["Measured at an unlisted temperature: a = 7.986 Å, b = 10.614 Å and c = 6.837 Å (Pfitzner, Zeitschrift für anorganische und allgemeine Chemie 621, 685, 1995; COD 1536567). The relaxed volume is 8.0% larger. In the measured cell, the relaxed fractional coordinates put every atom within 0.17 Å of its measured place."], "notes_on_the_results": {"notes": ["Relaxed Cu₃SbSe₃: space group Pnma, 28 atoms in the primitive cell, 22.34 Å³ per atom, 5.83 g/cm³", "Neighbours: Cu1 has 4 Se (2 at 2.55, 1 at 2.56 and 1 at 2.64 Å), 2 Cu at 2.65 Å and 1 Sb at 3.21 Å [CuSe₄ tetrahedron, angles 103 to 113°]. Cu2 has 4 Se (3 at 2.41 to 2.51 and 1 at 2.89 Å) and 1 Cu at 2.65 Å [CuSe₄, with angles of 84 to 129°]. Sb has 3 Se (1 at 2.65 and 2 at 2.69 Å) and 1 Cu at 3.21 Å [SbSe₃, with angles of 96 and 104°]. Se1 has 4 Cu (2 at 2.45, 1 at 2.56 and 1 at 2.64 Å) and 1 Sb at 2.65 Å. Se2 has 4 Cu (3 at 2.41 to 2.55 and 1 at 2.89 Å) and 1 Sb at 2.69 Å.", "DFT ends in this structure both from the starting structure and from a learned potential's guess.", "Formation energy: −0.097 eV per atom, from fcc Cu (space group Fm-3m), rhombohedral Sb (space group R-3m) and trigonal Se (space group P3_121).", "Magnetism: no moments survive from a start with parallel spins.", "Band gap (RPBE): 0.60 eV, indirect, from Γ to a point near k = (0.02, 0.21, 0.26). At their nearest, the two edges' k-points lie 0.26 Å⁻¹ apart. The least direct gap is 0.74 eV, at a point near k = (0.07, 0, 0.13). Here k is in the reciprocal axes of the conventional cell."]}, "run_times": {"this_calculation": ["The learned potential PET-MAD, first guess at the structure, which DFT may not use (28 atoms): 16 s on 4 vCPUs (AMD EPYC).", "RPBE single point, 3 runs (28 atoms): from 41 s (72 k-points) to 42 s (24 k-points, spin-polarised) on 4 vCPUs (AMD EPYC), summing to 2.1 min.", "RPBE single point, 2 runs (28 atoms, 96 k-points): 17 s each on 16 vCPUs (AMD EPYC).", "RPBE relaxation, 2 runs (28 atoms): 28 s (36 k-points, 11 steps) and 48 s (24 k-points, 8 steps) on 16 vCPUs.", "RPBE single point with band energies, 4 runs (28 atoms, 36 k-points): from 12 s (bands at 15 k-points) to 28 s (bands at 73 k-points) on 16 vCPUs (AMD EPYC), summing to 72 s.", "Together these used 58 vCPU-minutes."]}}